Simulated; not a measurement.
{"formula": "C4H14Na2O9S4", "space_group": "Pc", "property": "refractive index and optical absorption", "method": {"name": "r²SCAN+rVV10 by independent particles, moved to HSE06's gap, without excitons, local fields, phonons or spin–orbit coupling", "program": "dft", "known_error": "In our tests on 54 crystals with direct gaps over 1.2 eV, it missed the refractive index measured below the gap by 3% on average, while Abbe numbers were about a quarter too high, and absorption near the edge was often only half the measured."}, "notes": ["Coordinates of k are in the reciprocal axes of the conventional cell.", "The remaining notes are on the crystal's structure and ground state.", "The gap in r²SCAN+rVV10 is typically 20 to 30% too narrow, by our tests."], "values": {"refractive_index_at_long_wavelengths": 1.63, "electronic_permittivity": 2.65, "refractive_index_at_589_nm": 1.64, "refractive_index_at_589_nm_by_polarisation": {"at 33° from c": 1.62, "along b": 1.62, "at 27° from a": 1.69}, "birefringence_at_long_wavelengths": 0.062, "birefringence_at_589_nm": 0.068, "abbe_number": 52, "onset_of_direct_absorption_at_1_per_μm_eV": 5.36, "onset_above_band_gap_eV": 0.01, "onset_of_direct_absorption_at_10_per_μm_eV": 6.59, "direct_absorption_at_589_nm_per_μm": 0, "efficiency_of_an_ideal_solar_cell_0.5_μm_thick_by_direct_absorption_percent": 0.0}, "structure": {"cell": {"a": 11.183, "b": 10.583, "c": 5.689, "beta": 95.68}, "sites": [["Na", "2a", 0, 0.0927, 0], ["Na", "2a", 0.0301, 0.4079, 0.2372], ["H", "2a", 0.1666, 0.0958, 0.423], ["H", "2a", 0.1986, 0.0288, 0.7977], ["H", "2a", 0.2842, 0.2978, 0.2698], ["H", "2a", 0.2988, 0.4725, 0.9675], ["H", "2a", 0.3899, 0.3715, 0.8086], ["H", "2a", 0.4302, 0.3583, 0.2588], ["H", "2a", 0.5759, 0.4779, 0.7419], ["H", "2a", 0.644, 0.3924, 0.5825], ["H", "2a", 0.6354, 0.1191, 0.4075], ["H", "2a", 0.6497, 0.3116, 0.1391], ["H", "2a", 0.7312, 0.0359, 0.2295], ["H", "2a", 0.7359, 0.2204, 0.959], ["H", "2a", 0.8304, 0.5265, 0.9382], ["H", "2a", 0.8595, 0.4015, 0.8101], ["C", "2a", 0.3199, 0.3743, 0.9297], ["C", "2a", 0.3581, 0.3058, 0.1586], ["C", "2a", 0.667, 0.2153, 0.0823], ["C", "2a", 0.7058, 0.1292, 0.2885], ["O", "2a", 0.104, 0.2812, 0.9448], ["O", "2a", 0.1416, 0.4136, 0.6092], ["O", "2a", 0.135, 0.0323, 0.3095], ["O", "2a", 0.2246, 0.2009, 0.6423], ["O", "2a", 0.5863, 0.4612, 0.5771], ["O", "2a", 0.7923, 0.3056, 0.5726], ["O", "2a", 0.8766, 0.0937, 0.6319], ["O", "2a", 0.8917, 0.463, 0.9264], ["O", "2a", 0.9231, 0.2195, 0.2937], ["S", "2a", 0.1875, 0.3119, 0.77], ["S", "2a", 0.4076, 0.1425, 0.1304], ["S", "2a", 0.5351, 0.1565, 0.901], ["S", "2a", 0.8346, 0.1906, 0.4586]], "relaxed_in": "r²SCAN+rVV10", "starting_structure": "a measured one from the Crystallography Open Database"}, "ground_state": {"method": "r²SCAN+rVV10", "program": "dft", "energy_above_hull_meV_per_atom": 80, "magnetic_order": "none"}, "notes_on_the_results": {"notes": ["Every transition is moved up by 1.01 eV, which makes the least direct gap 5.36 eV, as in HSE06. That is also its band gap, to within 0.02 eV.", "The transition across r²SCAN+rVV10's least direct gap, at a point near k = (0.02, 0.45, 0.38), is weak: its Kane energy 2|p|²/m is 0.01 eV, as a mean over polarisations. The first transition at that point whose mean Kane energy is 1 eV or more lies 2.47 eV higher.", "Some polarisation reaches 1 per μm at 5.36 eV, and each has done so by 5.91 eV. But they don't all reach it at once until 6.32 eV.", "Up to 12 eV, the mean ε₂, smoothed by 0.1 eV, has peaks of 0.54 at 6.7 eV, 2.1 at 8.2 eV and 4.0 at 10.7 eV.", "The onsets share the error of HSE06's gap. In our tests on crystals other than halides to which it gave 4 to 6 eV, HSE06 missed 14 measured band gaps by 0.4 eV on average, nearly always too narrow, and 28 edges of absorption by as much, either way."]}, "run_times": {"this_property": ["HSE06 single point with band energies (66 atoms, 8 k-points, bands at 7 k-points): 38 s on 32 vCPUs (AMD EPYC).", "r²SCAN+rVV10 single point with independent-particle optics (66 atoms, 36 k-points, 18-point k-mesh for the optics, 287 bands, k·p interpolation between the k-points): 75 s on 16 vCPUs (AMD EPYC).", "r²SCAN+rVV10 single point with independent-particle optics (66 atoms, 36 k-points, 1 k-point for the optics, 100 empty bands): 57 s on 16 vCPUs (AMD EPYC).", "Together these used 55 vCPU-minutes."]}}